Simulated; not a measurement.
{"formula": "Sr3CaMg4", "space_group": "P4/mmm", "property": "relaxed structure and formation energy", "method": {"name": "r²SCAN", "program": "dft", "known_error": "On alloys and other crystals with few anions or none in our tests, it missed measured formation enthalpies by 0.05 eV per atom and volumes by 1.5% on average. Its competing phases and elements may have used any of our builds. Put on one zero, their energies agreed within 0.13 meV per atom in nine of ten, but about one magnetic run in fifty ended in another state."}, "notes": ["A learned potential took the relaxation's first steps, and DFT finished it. No distortion of lower symmetry was looked for, except any that an order of spins or orbitals brings, so the crystal may be unstable against one.", "The hull is built from a list of measured and predicted phases of these elements, in the same method. Most of those were relaxed by a learned potential and then loosely by DFT, which in a few left the potential's cell as it was.", "The states at the Fermi level are averaged over about 0.1 eV.", "A label such as Sr1 counts that element's sites, in the structure's order.", "The formation energy is relative to fcc Sr (ferromagnetic in r²SCAN, unlike the real metal; the moments lower that metal by about 8 meV per Sr atom), fcc Ca and hcp Mg.", "Our list of phases has no other structure of this formula, so none was compared."], "structure": {"cell": {"a": 4.125, "c": 16.708}, "sites": [["Sr", "1a", 0, 0, 0], ["Sr", "2g", 0, 0, 0.2578], ["Ca", "1b", 0, 0, 0.5], ["Mg", "2h", 0.5, 0.5, 0.1287], ["Mg", "2h", 0.5, 0.5, 0.39]], "relaxed_in": "r²SCAN", "before_relaxation": {"source": "a calculated one from the Alexandria database", "space_group": "P4/mmm", "cell": {"a": 4.113, "c": 16.613}, "sites": [["Sr", "1a", 0, 0, 0], ["Sr", "2g", 0, 0, 0.2586], ["Ca", "1b", 0, 0, 0.5], ["Mg", "2h", 0.5, 0.5, 0.1299], ["Mg", "2h", 0.5, 0.5, 0.3893]]}}, "values": {"formation_energy_eV_per_atom": -0.053, "energy_above_hull_meV_per_atom": 38, "cohesive_energy_eV_per_atom": 1.84, "band_gap_eV": 0.0, "states_at_fermi_level_per_eV_per_atom": 0.86, "unenhanced_sommerfeld_coefficient_mJ_per_K2_per_mol_of_atoms": 2.04, "density_g_per_cm3": 2.34, "volume_Å3_per_atom": 35.54, "magnetic_order": "none", "dimensions_of_bonding": 3, "is_polar": false, "nearest_neighbours_Å": {"Ca–Mg": 3.45, "Sr–Mg": 3.62}, "neighbours": {"Sr1": "8 Mg at 3.62 Å and 4 Sr at 4.12 Å", "Sr2": "8 Mg (4 at 3.63 and 4 at 3.66 Å), 1 Ca at 4.05 Å and 4 Sr at 4.12 Å", "Ca": "8 Mg at 3.45 Å and 2 Sr at 4.05 Å", "Mg1": "8 Sr (4 at 3.62 and 4 at 3.63 Å)", "Mg2": "4 Ca at 3.45 Å, 4 Sr at 3.66 Å and 1 Mg at 3.68 Å"}, "lowest_mixture_of_other_formulas": [{"formula": "CaMg2", "space_group": "P6_3/mmc", "share_of_atoms": 0.375, "formation_energy_eV_per_atom": -0.131, "structure_is_from": "the Materials Project"}, {"formula": "SrMg2", "space_group": "P6_3/mmc", "share_of_atoms": 0.375, "formation_energy_eV_per_atom": -0.111, "structure_is_from": "the Materials Project"}, {"formula": "Sr", "share_of_atoms": 0.25}], "energy_above_that_mixture_meV_per_atom": 38}, "notes_on_the_results": {"notes": ["The relaxed crystal is itself among the listed phases, one from Alexandria.", "No lower state came from starting with parallel or opposed spins."]}, "run_times": {"relaxation_and_ground_state": ["The learned potential PET-MAD, first guess at the structure, which DFT may not use (8 atoms): 11 s on 4 vCPUs (AMD EPYC).", "r²SCAN single point, 9 runs: from 9 s (8 atoms, 144 k-points, light settings) to 25 s (16 atoms, 72 k-points, spin-polarised, light settings) on 4 vCPUs (AMD EPYC), summing to 2.6 min.", "r²SCAN relaxation, 2 runs (8 atoms): 9 s (288 k-points, 4 steps) and 11 s (243 k-points, 5 steps) on 16 vCPUs (AMD EPYC).", "r²SCAN single point with band energies (8 atoms, 196 k-points, bands at 102 k-points): 9 s on 16 vCPUs (AMD EPYC).", "Together these used 19 vCPU-minutes."]}}